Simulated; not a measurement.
{"formula": "Cs3B6H12S4Br", "space_group": "P6_3mc", "property": "second-order optical susceptibility", "method": {"name": "r²SCAN perturbation theory to third order, for the electrons at low frequency with the ions held", "program": "The DFT code, with our own scripts for the figures over directions", "known_error": "In our tests on 17 crystals with gaps over 1.5 eV in r²SCAN, a main entry was typically 15% from the one measured with infrared light and at worst 3 times it, in NaNO₂, and small entries were far rougher."}, "notes": ["The response has local fields but no excitons, and keeps r²SCAN's own gap, which is about 5.4 eV on its k-mesh, though a mesh can miss the band edges.", "d is half of χ⁽²⁾, in Voigt's notation with x along a and z along c. Symmetry, and Kleinman's at low frequency, gives the entries that aren't listed, and all change sign in the inverted crystal.", "A powder's d is Kurtz and Perry's root mean square over orientations, which ignores phase matching. The largest d is a size, without its sign.", "Miller's ratio is the powder's d over the cube of the mean linear susceptibility.", "The groups that contain hydrogen are held in one orientation here. In a real crystal such groups often turn or are disordered, which can average their share of the effect away.", "The remaining notes are on the crystal's structure and ground state.", "The gap in r²SCAN is typically 20 to 30% too narrow, by our tests."], "values": {"powder_d_pm_per_V": 0.21, "largest_d_with_pump_and_harmonic_polarised_alike_pm_per_V": 0.49, "light_polarised_for_that_d": "along c", "d_pm_per_V": {"d33": 0.49, "d31": 0.0}, "refractive_indices_for_light_polarised": {"across c": 1.713, "along c": 1.716}, "miller_ratio_pm_per_V": 0.029}, "structure": {"cell": {"a": 10.479, "c": 8.735}, "sites": [["Cs", "6c", 0.159, 0.841, 0], ["B", "6c", 0.2349, 0.7651, 0.3727], ["B", "6c", 0.432, 0.568, 0.662], ["H", "6c", 0.4297, 0.5703, 0.8003], ["H", "6c", 0.4939, 0.5061, 0.6113], ["H", "12d", 0.1089, 0.4107, 0.329], ["S", "2b", "1/3", "2/3", 0.2904], ["S", "6c", 0.2311, 0.7689, 0.5925], ["Br", "2a", 0, 0, 0.2528]], "relaxed_in": "r²SCAN", "starting_structure": "a calculated one from the Materials Project"}, "ground_state": {"method": "r²SCAN", "program": "dft", "energy_above_hull_meV_per_atom": 0, "magnetic_order": "none"}, "run_times": {"this_property": ["r²SCAN DFPT Raman tensors and χ⁽²⁾ with their ground state (52 atoms, 2×2×2 k-mesh, 3×3×3 k-mesh for the density and further k-points of its own for the field's response): 2.1 min on 16 vCPUs (AMD EPYC)."]}}